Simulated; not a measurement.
{"formula": "Sc2In", "space_group": "P6_3/mmc", "property": "Bader charges", "method": {"name": "r²SCAN, with Bader's analysis of the density", "program": "our DFT code", "known_error": "In our tests on over 100 crystals, our DFT code's and VASP's mean charges of an element differed by 0.01 e in the median, and by about 0.3 e at most, in perchlorates, where our DFT code's match a calculation with all the electrons."}, "notes": ["Sites are numbered by element in the order of the structure's list, and are given only where an element's atoms differ by 0.05 e or more.", "A Bader charge is not an oxidation state: in a salt it's usually smaller, and in an alloy it also counts how the atoms share the space.", "Our own script averages the atoms' charges, and gives any maximum of the density on a bond between two like atoms of a non-metal or metalloid to those atoms.", "Electrons between the atoms, as in an electride, count as an atom's unless the density has a maximum there.", "The remaining notes are on the crystal's structure and ground state.", "r²SCAN can give a metal moments that are too large, or that the real one lacks, and can choose the wrong order."], "structure": {"cell": {"a": 5.034, "c": 6.296}, "sites": [["Sc", "2a", 0, 0, 0], ["Sc", "2c", "1/3", "2/3", 0.25], ["In", "2d", "1/3", "2/3", 0.75]], "relaxed_in": "r²SCAN", "starting_structure": "a calculated one from the Materials Project"}, "values": {"mean_charges_e": {"Sc": 1.23, "In": -2.46}, "charges_of_unlike_sites_e": {"Sc1": 1.18, "Sc2": 1.27}, "mean_basin_volumes_Å3": {"Sc": 14.5, "In": 40.0}}, "ground_state": {"method": "r²SCAN", "program": "our DFT code", "energy_above_hull_meV_per_atom": 0, "magnetic_order": "ferromagnetic"}, "run_times": {"this_property": ["Our DFT code, r²SCAN single point with Bader charges (6 atoms, 1,152 k-points, spin-polarised): 45 s on 4 vCPUs (AMD EPYC)."]}}